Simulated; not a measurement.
{"series": "Ru(CH3CH(CH2)CH3)Cl3* → RuCl3* + CH3CH(CH2)CH3* (CH3CH(CH2)CH3 is isobutyl, C4H9), on the clean faces of conductors", "what_changes": "the face", "about": "These values are gathered from the members' own records, and the series may have further members that aren't given here. A pair of members is compared in the methods that have both. The methods disagree on it if two put it in opposite orders, each by more than any stated margin, and it's otherwise too close to tell if one is within that margin. Signs are counted likewise. A percentage is null where the mean size is within the margin. Agreement between methods doesn't show that they're right.", "quantities": [{"quantity": "the reaction's energy, in eV", "methods_and_checks": ["Plane-wave PAW DFT. rev-vdW-DF2 made the structures and vibrations, from starts that learned potentials proposed, and r²SCAN+rVV10, optB88-vdW and RPBE are single points on those structures. optB88-vdW is close kin to rev-vdW-DF2, so their agreement shows little, and RPBE has no dispersion, so it binds large fragments too weakly. A star marks what is adsorbed. Each fragment is alone in its cell on a clean face, where a film that grows is crowded and rough. Energies are electronic, with no zero-point energy unless they say so. Against 9 binding energies of H, O and small molecules on Ru, Rh and Ir, derived from measurements, the mean absolute error was 0.33 eV (29% of the mean size) in rev-vdW-DF2, 0.49 (43%) in r²SCAN+rVV10, 0.33 (29%) in optB88-vdW and 0.29 (25%) in RPBE. In rev-vdW-DF2, all of them were too strong. RPBE's error is mostly that of NH₃ and two alkanes, which it binds too weakly or not at all. In rev-vdW-DF2, 7 differences between them of over 0.2 eV (0.61 on average) were 25% off, and 100% had the right sign. So rev-vdW-DF2 missed our pass mark (0.2 eV and 25%, with differences under 50% off and 85% right in sign). Trends between faces are barely tested. No measured case had a halogen, a precursor or a large ligand, or was on Mo or a compound. In all 26 whole reactions that were checked against tabulated enthalpies (of metal halides, carbonyls and RuO₄), all four methods put the way from the gaseous precursor to the film too far uphill, by a mean 1.6 to 1.9 eV a molecule (47% to 57% of the mean size). Their spread doesn't show this error, and how it's shared among the steps is unknown."], "members": [{"member": "RuAl(100)", "note": "RuCl3* is 0.34 eV higher in rev-vdW-DF2 in the lowest pose found with no bond past the usual limit.", "rev-vdW-DF2": 0.32, "r²SCAN+rVV10": 0.66, "optB88-vdW": 0.23, "RPBE": 0.01}, {"member": "RuAl(110)", "rev-vdW-DF2": 0.36, "r²SCAN+rVV10": 0.32, "optB88-vdW": 0.51, "RPBE": 0.44}], "agreement": {"margin": 0.05, "all methods but RPBE": {"on_each_member's_sign": {"agree": 2, "disagree": 0}, "on_each_pair's_order": {"agree": 0, "disagree": 1}}, "all methods": {"on_each_member's_sign": {"agree": 1, "disagree": 0, "too_close_to_tell": 1}, "on_each_pair's_order": {"agree": 0, "disagree": 1}}, "r²SCAN+rVV10 against rev-vdW-DF2": {"on_each_member's_sign": {"agree": 2, "disagree": 0}, "on_each_pair's_order": {"agree": 0, "disagree": 0, "too_close_to_tell": 1}, "mean_difference": 0.15, "mean_absolute_difference_as_percent_of_the_mean_size": 55.9, "mean_absolute_difference_in_changes_between_members_as_percent_of_their_mean_size": null}, "optB88-vdW against rev-vdW-DF2": {"on_each_member's_sign": {"agree": 2, "disagree": 0}, "on_each_pair's_order": {"agree": 0, "disagree": 0, "too_close_to_tell": 1}, "mean_difference": 0.03, "mean_absolute_difference_as_percent_of_the_mean_size": 35.3, "mean_absolute_difference_in_changes_between_members_as_percent_of_their_mean_size": null}, "RPBE against rev-vdW-DF2": {"on_each_member's_sign": {"agree": 1, "disagree": 0, "too_close_to_tell": 1}, "on_each_pair's_order": {"agree": 0, "disagree": 0, "too_close_to_tell": 1}, "mean_difference": -0.115, "mean_absolute_difference_as_percent_of_the_mean_size": 57.4, "mean_absolute_difference_in_changes_between_members_as_percent_of_their_mean_size": null}}}, {"quantity": "the barrier, as the rise from the reactants to the highest of them, the top and the products, in eV", "methods_and_checks": ["Plane-wave PAW DFT. rev-vdW-DF2 made the structures and vibrations, from starts that learned potentials proposed, and r²SCAN+rVV10, optB88-vdW and RPBE are single points on those structures. optB88-vdW is close kin to rev-vdW-DF2, so their agreement shows little, and RPBE has no dispersion, so it binds large fragments too weakly. A star marks what is adsorbed. Each fragment is alone in its cell on a clean face, where a film that grows is crowded and rough. Energies are electronic, with no zero-point energy unless they say so. Against 15 barriers of small molecules on Ru, Rh, Ir and NiAl, derived from measurements (three are those of functionals that match molecular beams, one of them RPBE), the mean absolute error was 0.41 eV (46% of the mean size) in rev-vdW-DF2, 0.50 (55%) in r²SCAN+rVV10, 0.35 (39%) in optB88-vdW and 0.16 (18%) in RPBE. On average rev-vdW-DF2 put the 7 from the gas 0.56 eV (77%) too low, the 5 splittings on the surface 0.29 eV (31%) too low and the 3 recombinations 0.28 eV (22%) too high. In rev-vdW-DF2, 29 differences between them of over 0.2 eV (0.87 on average) were 58% off, and 86% had the right sign. So rev-vdW-DF2 missed our pass mark (0.2 eV and 25%, with differences under 50% off and 85% right in sign). RPBE met it. Trends between faces are barely tested. No measured case had a halogen, a precursor or a large ligand, or was on Mo or a silicide. In all 26 whole reactions that were checked against tabulated enthalpies (of metal halides, carbonyls and RuO₄), all four methods put the way from the gaseous precursor to the film too far uphill, by a mean 1.6 to 1.9 eV a molecule (47% to 57% of the mean size). Their spread doesn't show this error, and how it's shared among the steps is unknown."], "members": [{"member": "RuAl(100)", "note": "RuCl3* is 0.34 eV higher in rev-vdW-DF2 in the lowest pose found with no bond past the usual limit.", "rev-vdW-DF2": 1.19, "r²SCAN+rVV10": 1.48, "optB88-vdW": 1.1, "RPBE": 1.24}, {"member": "RuAl(110)", "rev-vdW-DF2": 0.77, "r²SCAN+rVV10": 0.81, "optB88-vdW": 0.7, "RPBE": 0.64}], "agreement": {"margin": 0.05, "all methods but RPBE": {"on_each_member's_sign": {"agree": 2, "disagree": 0}, "on_each_pair's_order": {"agree": 1, "disagree": 0}}, "all methods": {"on_each_member's_sign": {"agree": 2, "disagree": 0}, "on_each_pair's_order": {"agree": 1, "disagree": 0}}, "r²SCAN+rVV10 against rev-vdW-DF2": {"on_each_member's_sign": {"agree": 2, "disagree": 0}, "on_each_pair's_order": {"agree": 1, "disagree": 0}, "mean_difference": 0.165, "mean_absolute_difference_as_percent_of_the_mean_size": 16.8, "mean_absolute_difference_in_changes_between_members_as_percent_of_their_mean_size": 59.5}, "optB88-vdW against rev-vdW-DF2": {"on_each_member's_sign": {"agree": 2, "disagree": 0}, "on_each_pair's_order": {"agree": 1, "disagree": 0}, "mean_difference": -0.08, "mean_absolute_difference_as_percent_of_the_mean_size": 8.2, "mean_absolute_difference_in_changes_between_members_as_percent_of_their_mean_size": 4.8}, "RPBE against rev-vdW-DF2": {"on_each_member's_sign": {"agree": 2, "disagree": 0}, "on_each_pair's_order": {"agree": 1, "disagree": 0}, "mean_difference": -0.04, "mean_absolute_difference_as_percent_of_the_mean_size": 9.2, "mean_absolute_difference_in_changes_between_members_as_percent_of_their_mean_size": 42.9}}}]}